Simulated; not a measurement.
{"formula": "SrIrF6", "space_group": "Fm-3m", "property": "dielectric response", "method": {"name": "r²SCAN finite displacements for the vibrations and the Born charges, by forces and Berry phases, and HSE06 perturbation theory for the electronic permittivity, at 0 K, in its magnetic order and averaged over that order's domains", "program": "dft", "known_error": "In our tests of this method on magnetic insulators in which HSE06 gave a value, most of them with a U, the electronic permittivity was typically 5% from the measured one (12 crystals, whose mean errors reached 10%), and the static one typically 7% (15, many measured at room temperature, whose mean errors reached 21%), but no tested crystal had a moment on a 4d or 5d metal."}, "notes": ["Perturbation theory here doesn't take r²SCAN with spin, so the electronic permittivity is HSE06's, on the same structure.", "The indices and the reflectance, at normal incidence, hold well below the gap and above the vibrations, and the polarisability is by Clausius and Mossotti's relation.", "Tensors have x along a and y in the plane of a and b, and a Born tensor is that of the atom at its site's listed position, with a row for each direction of the field.", "The listed frequencies are harmonic, at Γ and transverse, with each degenerate set given once, and a negative one is imaginary. Stability away from Γ wasn't calculated.", "The values leave out spin–orbit coupling.", "The remaining notes are on the crystal's structure and ground state.", "With spin–orbit coupling a gap in r²SCAN is usually too narrow, so it needn't be nearer the real one than the gap without.", "The magnetic orders were compared without spin–orbit coupling, which is strong on Ir, and can change which is lowest.", "r²SCAN can choose the wrong magnetic order, or give one to a crystal that really has none."], "caution": "Some of these results are doubtful; see the notes after them.", "values": {"static_permittivity": 3.89, "electronic_permittivity": 1.98, "ionic_permittivity": 1.9, "refractive_index": 1.41, "principal_refractive_indices": [1.408, 1.408, 1.408], "birefringence": 0.0, "reflectance_below_the_gap": 0.029, "electronic_polarisability_Å3_per_formula_unit": 9.63, "static_permittivity_tensor": [[3.89, 0, 0], [0, 3.89, 0], [0, 0, 3.89]], "electronic_permittivity_tensor": [[1.98, 0, 0], [0, 1.98, 0], [0, 0, 1.98]], "born_charges_e": [{"site": "Sr", "mean": 2.82}, {"site": "Ir", "mean": 3.42}, {"site": "F", "mean": -1.04, "tensor": [[-2.27, 0, 0], [0, -0.42, 0], [0, 0, -0.42]]}], "infrared_active_frequencies_cm-1": [157, 254, 563], "permittivity_that_each_adds": [1.31, 0.01, 0.59], "other_optical_frequencies_cm-1": [-27, 184, 206, 596, 656], "highest_polar_longitudinal_frequency_cm-1": 644}, "structure": {"cell": {"a": 8.681}, "sites": [["Sr", "4a", 0, 0, 0], ["Ir", "4b", 0.5, 0.5, 0.5], ["F", "24e", 0.2766, 0, 0]], "relaxed_in": "r²SCAN", "starting_structure": "a calculated one from the Alexandria database"}, "ground_state": {"method": "r²SCAN", "program": "dft", "energy_above_hull_meV_per_atom": 47, "magnetic_order": "ferromagnetic", "kind_of_order_is_decided_in_this_method": false}, "notes_on_the_results": {"notes": ["Of the 1.90 that the ions add to the mean permittivity, 1.31 comes from the vibration at 157 cm⁻¹ (kinetic energy 74% Sr and 18% F) and 0.59 from that at 563 cm⁻¹ (83% F and 16% Ir).", "The lowest optical vibration's kinetic energy is 100% F, and the highest one's 100% F.", "The lowest frequency is too near zero to tell whether the crystal would distort, since for such a vibration a real one under 29 cm⁻¹ can't be told from an imaginary one.", "Where the gap without exact exchange is narrow or closed, as it is here, HSE06's electronic permittivity can be far off.", "Whether it has a gap depends on its magnetic state, since it is a metal in at least one other that was tried.", "The structure's symmetry forbids piezoelectricity.", "For comparison, the crystal was relaxed again and calculated wholly in PBEsol, with a U of 2.5 eV on Ir. Its volume there is 1.1% smaller. Its gap on the k-mesh is then 0.87 eV. That gives a mean electronic permittivity of 2.13 and a static one of 4.20, with the lowest vibration at 24i cm⁻¹. That relaxation, and any run in PBEsol with phonons or Berry phases, count in this record's times, but not in its values.", "The remaining notes are on the crystal's structure and ground state.", "The crystal lies 47 meV per atom above another structure of this formula, one built by analogy with a form of BaIrF₆, in space group P-1.", "The magnetic order is undecided, since the lowest states are too close to rank with confidence.", "The gap depends on the order: in r²SCAN and on the same k-points, another state, with opposed spins and no net moment, has a gap that is 0.07 eV wider.", "A distortion to a lower symmetry shifts atoms by up to 0.04 Å, which is averaged out in the structure that is given.", "Without a U, the gap in r²SCAN of a compound with moments on an open d shell can be several times too narrow.", "Spin–orbit coupling takes the ground state's largest spin moment from 0.52 to 0.03 μB."]}, "run_times": {"this_property": ["r²SCAN finite-difference Γ-point phonons with their ground state (8 atoms, 6×6×6 k-mesh, spin-polarised): 87 s on 16 vCPUs (AMD EPYC).", "r²SCAN single point with Berry-phase polarisation, 10 runs (8 atoms, 6×6×6 k-mesh, spin-polarised): 15 to 56 s each on 4 vCPUs, summing to 3.6 min.", "r²SCAN single point with Berry-phase polarisation (8 atoms, 6×6×6 k-mesh, spin-polarised): 26 s on 16 vCPUs (AMD EPYC).", "HSE06 single point (8 atoms, 75 k-points, spin-polarised): 17 s on 16 vCPUs (AMD EPYC).", "HSE06 DFPT permittivity and Born charges with their ground state (8 atoms, 75 k-points, further k-points of its own for the field's response, spin-polarised): 1.9 min on 32 vCPUs (AMD EPYC).", "PBEsol+U single point, 7 runs (spin-polarised): from 9 s (16 atoms, 3×3×3 k-mesh, light settings) to 33 s (16 atoms, 256 k-points) on 4 vCPUs (AMD EPYC), summing to 1.8 min.", "PBEsol+U search for the lowest filling of the orbitals, 2 runs (16 atoms, 8 k-points, spin-polarised, light settings): 6 to 71 s each on 4 vCPUs (AMD EPYC).", "PBEsol+U relaxation (16 atoms, 64 k-points, spin-polarised, 7 steps): 24 s on 16 vCPUs (Intel Xeon).", "PBEsol+U single point with band energies, 3 runs (8 atoms, 6×6×6 k-mesh, spin-polarised): from 7 s (bands at 17 k-points) to 15 s (bands at 94 k-points) on 4 vCPUs (AMD EPYC), summing to 30 s.", "PBEsol+U DFPT Γ-point phonons, permittivity and Born charges with their ground state (8 atoms, 5×5×5 k-mesh, spin-polarised): 89 s on 16 vCPUs (AMD EPYC).", "Together these used 2.6 vCPU-hours."]}}